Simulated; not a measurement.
{"formula": "LiHoS2", "space_group": "R-3m", "property": "infrared spectrum", "method": {"name": "r²SCAN, from the harmonic vibrations at Γ and the Born charges", "program": "our DFT code", "known_error": "In our tests of r²SCAN on 200 measured infrared and Raman lines of 41 crystals, half of the frequencies were within 1.6% and nine in ten within 7%, soft ones worst, but no intensity was compared with a measurement; none of those tests used our PAW files with 4f in the core."}, "notes": ["By symmetry, the optical modes are A1g + Eg, seen in Raman spectra alone; and 2A2u + 2Eu, seen in infrared spectra alone.", "Only a few kinds of bond are examined in naming a mode's motion, so it may also stretch others.", "The lines are at their harmonic, transverse frequencies. Stability away from Γ wasn't calculated. Intensities are areas, averaged over directions and for a mole of the formula as it's written. A relative one has the largest as 100, and is null where symmetry forbids the line. Brackets give the direction of the field that is absorbed. Only the main shares of the kinetic energy are given.", "The remaining notes are on the crystal's structure and ground state.", "Ho is calculated as trivalent, with its 4f electrons held in the core, so their moment and levels are left out. Its PAW file is pslibrary's, regenerated with an added f projector that was set by agreement with VASP.", "The gap in r²SCAN is usually too narrow, but the 4f levels that are left out, above all Pr's and Tb's, can really lie inside a wide gap, and make the real one narrower still."], "caution": "The crystal's structure or ground state is in some doubt; see the notes after the results.", "structure": {"cell": {"a": 3.883, "c": 18.489}, "sites": [["Li", "3a", 0, 0, 0], ["Ho", "3b", 0, 0, 0.5], ["S", "6c", 0, 0, 0.2495]], "relaxed_in": "r²SCAN", "starting_structure": "a calculated one from the Materials Project"}, "values": {"infrared_active_lines": 4, "strongest_line_cm-1": 183, "its_intensity_km_per_mol": 1480, "total_intensity_km_per_mol": 2171, "highest_polar_longitudinal_frequency_cm-1": 362, "lines": [{"frequency_cm-1": 140, "symmetry": "Eu (⊥ c)", "relative_intensity": 2, "raman_active": false, "kinetic_energy": "Li 80%"}, {"frequency_cm-1": 183, "symmetry": "Eu (⊥ c)", "relative_intensity": 100, "raman_active": false, "kinetic_energy": "S 65%, Ho 18%, Li 17%", "motion": "stretches Ho–S"}, {"frequency_cm-1": 194, "symmetry": "A2u (∥ c)", "relative_intensity": 42, "raman_active": false, "kinetic_energy": "S 54%, Li 34%"}, {"frequency_cm-1": 221, "symmetry": "Eg", "relative_intensity": null, "raman_active": true, "kinetic_energy": "S 100%", "motion": "stretches Ho–S"}, {"frequency_cm-1": 290, "symmetry": "A1g", "relative_intensity": null, "raman_active": true, "kinetic_energy": "S 100%"}, {"frequency_cm-1": 291, "symmetry": "A2u (∥ c)", "relative_intensity": 3, "raman_active": false, "kinetic_energy": "Li 63%, S 19%, Ho 19%"}]}, "ground_state": {"method": "r²SCAN", "program": "our DFT code", "energy_above_hull_meV_per_atom": 0, "magnetic_order_without_4f_moments": "none"}, "notes_on_the_results": {"notes": ["The Born charges, as means over directions and each element's atoms, are 1.36 for Li, 3.57 for Ho and −2.47 for S. A line's dipole needn't follow from the mean Born charges, since their principal values run from 2.37 to 4.18 for Ho.", "The remaining notes are on the crystal's structure and ground state.", "Only estimates put some other structures of this formula higher, so one may still be lower. They rest partly on a stored DFT result in VASP's r²SCAN+rVV10, shifted by a fit to the scale of our DFT code's r²SCAN, and partly on a structure that a learned potential relaxed, and DFT didn't."]}, "run_times": {"this_property": ["Our DFT code, r²SCAN DFPT Γ-point phonons, permittivity and Born charges with their ground state (4 atoms, 108 k-points, 864-point k-mesh for the field's response in a reduced basis, 1,176-point k-mesh for the sum of the electric susceptibility): 1.8 min on 4 vCPUs (AMD EPYC)."]}}